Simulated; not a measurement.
{"series": "added Cl, on bare Au(100)", "what_changes": "the coverage", "about": "These values are gathered from the members' own records, and the series may have further members that aren't given here. A pair of members is compared in the methods that have both. The methods disagree on it if two put it in opposite orders, each by more than any stated margin, and it's otherwise too close to tell if one is within that margin. Signs are counted likewise. A percentage is null where the mean size is within the margin. Agreement between methods doesn't show that they're right.", "quantities": [{"quantity": "the mean energy of 1/2 Cl₂(g) → Cl(surface), in eV", "methods_and_checks": ["r²SCAN+rVV10, on the lowest structures that a search on learned potentials and DFT's relaxations found. A mean or a change counts from the starting surface. RPBE and rev-vdW-DF2 are single points on the r²SCAN+rVV10 structures and lattice, and of those only rev-vdW-DF2 has dispersion. The cell keeps the untreated lattice, so a modified layer can be strained. Energies have no zero-point, thermal or spin–orbit terms, and none is a barrier. Against measurements, r²SCAN+rVV10 overbound atoms on metals by a mean 12% of their bonds (28% for halogens), where RPBE erred by 5%, and its shifts of levels were off by 38%. Both missed our marks."], "members": [{"member": "0.7 per nm², or 1/16 for each (1×1) cell of the unreconstructed face", "note": "The added atoms lie on the surface, and break none of its back bonds.", "r²SCAN+rVV10": -1.57, "RPBE": -0.89, "rev-vdW-DF2": -1.3}, {"member": "3.0 per nm², or 1/4 for each (1×1) cell of the unreconstructed face", "note": "The added atoms lie on the surface, and break none of its back bonds.", "r²SCAN+rVV10": -1.6, "RPBE": -0.84, "rev-vdW-DF2": -1.31}, {"member": "5.9 per nm², or 1/2 for each (1×1) cell of the unreconstructed face", "note": "The added atoms lie on the surface, and break none of its back bonds.", "r²SCAN+rVV10": -1.49, "RPBE": -0.77, "rev-vdW-DF2": -1.24}, {"member": "8.9 per nm², or 3/4 for each (1×1) cell of the unreconstructed face", "note": "Back bonds broken in the cell: 7. Added atoms that lie beneath a neighbour: 1. Atoms other than H, N, O, S and halogens that lie over 1.2 Å from the starting places that they best match: 1 Au (up to 3.5 Å; 1 lifted by over 1.5 Å, and at most 3.2).", "r²SCAN+rVV10": -1.17, "RPBE": -0.51, "rev-vdW-DF2": -0.96}, {"member": "11.9 per nm², or 1 for each (1×1) cell of the unreconstructed face", "note": "Back bonds broken in the cell: 28. Added atoms that lie beneath a neighbour: 4. Atoms other than H, N, O, S and halogens that lie over 1.2 Å from the starting places that they best match: 4 Au (up to 4.2 Å; 4 lifted by over 1.5 Å, and at most 3.4). New bonds among the surface's own atoms: 2 Au–Au.", "r²SCAN+rVV10": -1.02, "RPBE": -0.48, "rev-vdW-DF2": -0.85}, {"member": "17.8 per nm², or 3/2 for each (1×1) cell of the unreconstructed face", "note": "Back bonds broken in the cell: 54. Added atoms that lie beneath a neighbour: 7. Atoms other than H, N, O, S and halogens that lie over 1.2 Å from the starting places that they best match: 9 Au (up to 5.5 Å; 7 lifted by over 1.5 Å, and at most 5.1). With so many moved, another matching of the atoms could give far fewer broken and new bonds. New bonds among the surface's own atoms: 1 Au–Au.", "r²SCAN+rVV10": -0.84, "RPBE": -0.41, "rev-vdW-DF2": -0.7}], "agreement": {"margin": 0.03, "all methods": {"on_each_member's_sign": {"agree": 6, "disagree": 0}, "on_each_pair's_order": {"agree": 13, "disagree": 0, "too_close_to_tell": 2}}, "RPBE against r²SCAN+rVV10": {"on_each_member's_sign": {"agree": 6, "disagree": 0}, "on_each_pair's_order": {"agree": 13, "disagree": 0, "too_close_to_tell": 2}, "mean_difference": 0.632, "mean_absolute_difference_as_percent_of_the_mean_size": 49.3, "mean_absolute_difference_in_changes_between_members_as_percent_of_their_mean_size": 38.3}, "rev-vdW-DF2 against r²SCAN+rVV10": {"on_each_member's_sign": {"agree": 6, "disagree": 0}, "on_each_pair's_order": {"agree": 14, "disagree": 0, "too_close_to_tell": 1}, "mean_difference": 0.222, "mean_absolute_difference_as_percent_of_the_mean_size": 17.3, "mean_absolute_difference_in_changes_between_members_as_percent_of_their_mean_size": 18.9}}}, {"quantity": "the change of the work function, in eV", "methods_and_checks": [{"for": ["0.7 per nm², or 1/16 for each (1×1) cell of the unreconstructed face", "3.0 per nm², or 1/4 for each (1×1) cell of the unreconstructed face", "5.9 per nm², or 1/2 for each (1×1) cell of the unreconstructed face"], "about": "r²SCAN+rVV10, on the lowest structures that a search on learned potentials and DFT's relaxations found. A mean or a change counts from the starting surface. RPBE and rev-vdW-DF2 are single points on the r²SCAN+rVV10 structures and lattice, and of those only rev-vdW-DF2 has dispersion. The cell keeps the untreated lattice, so a modified layer can be strained. Energies have no zero-point, thermal or spin–orbit terms, and none is a barrier. Against measurements, r²SCAN+rVV10 overbound atoms on metals by a mean 12% of their bonds (28% for halogens), where RPBE erred by 5%, and its shifts of levels were off by 38%. Both missed our marks."}, {"for": ["8.9 per nm², or 3/4 for each (1×1) cell of the unreconstructed face", "11.9 per nm², or 1 for each (1×1) cell of the unreconstructed face", "17.8 per nm², or 3/2 for each (1×1) cell of the unreconstructed face"], "about": "r²SCAN+rVV10, on the lowest structures that a search on learned potentials and DFT's relaxations found. A mean or a change counts from the starting surface. RPBE and rev-vdW-DF2 are single points on the r²SCAN+rVV10 structures and lattice, and of those only rev-vdW-DF2 has dispersion. The cell keeps the untreated lattice, so a modified layer can be strained. Energies have no zero-point, thermal or spin–orbit terms, and none is a barrier. Against measurements, r²SCAN+rVV10 overbound atoms on metals by a mean 12% of their bonds (28% for halogens), where RPBE erred by 5%, and its shifts of levels were off by 38%. Both missed our marks. A rebuilt layer's shift of levels depends on the structure that its search ended in, which all the methods share. In 76 such layers a second search moved it by a mean 22% (0.24 eV) in r²SCAN+rVV10, and by up to 2 eV, with a change of sign. It moved 78 plain overlayers' shifts by a mean 4%, and seven of those by 0.05 to 0.5 eV."}], "members": [{"member": "0.7 per nm², or 1/16 for each (1×1) cell of the unreconstructed face", "r²SCAN+rVV10": 0.23, "RPBE": 0.23, "rev-vdW-DF2": 0.2}, {"member": "3.0 per nm², or 1/4 for each (1×1) cell of the unreconstructed face", "r²SCAN+rVV10": 0.71, "RPBE": 0.71, "rev-vdW-DF2": 0.61}, {"member": "5.9 per nm², or 1/2 for each (1×1) cell of the unreconstructed face", "r²SCAN+rVV10": 1.19, "RPBE": 1.17, "rev-vdW-DF2": 1.0}, {"member": "8.9 per nm², or 3/4 for each (1×1) cell of the unreconstructed face", "r²SCAN+rVV10": 1.74, "RPBE": 1.69, "rev-vdW-DF2": 1.51}, {"member": "11.9 per nm², or 1 for each (1×1) cell of the unreconstructed face", "r²SCAN+rVV10": 1.73, "RPBE": 1.71, "rev-vdW-DF2": 1.53}, {"member": "17.8 per nm², or 3/2 for each (1×1) cell of the unreconstructed face", "RPBE": 1.45, "rev-vdW-DF2": 1.27}]}, {"quantity": "the energy to take off Au(g), in eV", "methods_and_checks": ["r²SCAN+rVV10. Each value is one local removal from the lowest structure that a search found, with ligands from within 5 Å. What stays behind was only relaxed, so a value is an upper bound, and can jump by several eV between members with the atom that was within reach and how well its hole heals. All the methods share those structures, so their agreement doesn't make such a jump a trend in etching. None has been checked against a measurement. RPBE and rev-vdW-DF2 are single points on the r²SCAN+rVV10 structures and lattice, and of those only rev-vdW-DF2 has dispersion. The cell keeps the untreated lattice, so a modified layer can be strained. Energies have no zero-point, thermal or spin–orbit terms, and none is a barrier."], "members": [{"member": "0.7 per nm², or 1/16 for each (1×1) cell of the unreconstructed face", "note": "Bonds cut: 7 Au–Au and 1 Au–Cl.", "r²SCAN+rVV10": 4.23, "RPBE": 2.81, "rev-vdW-DF2": 3.78}, {"member": "3.0 per nm², or 1/4 for each (1×1) cell of the unreconstructed face", "note": "Bonds cut: 7 Au–Au and 1 Au–Cl.", "r²SCAN+rVV10": 4.24, "rev-vdW-DF2": 3.69}, {"member": "5.9 per nm², or 1/2 for each (1×1) cell of the unreconstructed face", "note": "Bonds cut: 8 Au–Au and 1 Au–Cl.", "r²SCAN+rVV10": 4.12, "RPBE": 2.59, "rev-vdW-DF2": 3.65}]}, {"quantity": "the energy to take off AuCl(g), in eV", "methods_and_checks": ["r²SCAN+rVV10. Each value is one local removal from the lowest structure that a search found, with ligands from within 5 Å. What stays behind was only relaxed, so a value is an upper bound, and can jump by several eV between members with the atom that was within reach and how well its hole heals. All the methods share those structures, so their agreement doesn't make such a jump a trend in etching. None has been checked against a measurement. RPBE and rev-vdW-DF2 are single points on the r²SCAN+rVV10 structures and lattice, and of those only rev-vdW-DF2 has dispersion. The cell keeps the untreated lattice, so a modified layer can be strained. Energies have no zero-point, thermal or spin–orbit terms, and none is a barrier."], "members": [{"member": "0.7 per nm², or 1/16 for each (1×1) cell of the unreconstructed face", "note": "Bonds cut: 8 Au–Au and 2 Au–Cl. It had none of its 1 ligand, and took 1 from other atoms.", "r²SCAN+rVV10": 3.99, "RPBE": 2.22, "rev-vdW-DF2": 3.45}, {"member": "3.0 per nm², or 1/4 for each (1×1) cell of the unreconstructed face", "note": "Bonds cut: 7 Au–Au and 1 Au–Cl. It had 1 of its 1 ligand already.", "r²SCAN+rVV10": 3.94, "RPBE": 1.85, "rev-vdW-DF2": 3.32}, {"member": "5.9 per nm², or 1/2 for each (1×1) cell of the unreconstructed face", "note": "Bonds cut: 8 Au–Au and 1 Au–Cl. It had 1 of its 1 ligand already.", "r²SCAN+rVV10": 3.68, "RPBE": 1.58, "rev-vdW-DF2": 3.12}, {"member": "8.9 per nm², or 3/4 for each (1×1) cell of the unreconstructed face", "note": "Bonds cut: 7 Au–Au and 4 Au–Cl. It had 1 of its 1 ligand, but by the net change it left 1 of those behind, and took 1 from other atoms.", "r²SCAN+rVV10": 2.85, "RPBE": 0.51, "rev-vdW-DF2": 2.27}, {"member": "11.9 per nm², or 1 for each (1×1) cell of the unreconstructed face", "note": "Bonds cut: 2 Au–Au and 2 Au–Cl. It had 1 of its 1 ligand already.", "r²SCAN+rVV10": 2.7, "RPBE": 0.77}, {"member": "17.8 per nm², or 3/2 for each (1×1) cell of the unreconstructed face", "note": "Bonds cut: 3 Au–Cl. It had 1 of its 1 ligand already.", "RPBE": 1.29, "rev-vdW-DF2": 2.2}]}, {"quantity": "the energy to take off AuCl₃(g), in eV", "methods_and_checks": ["r²SCAN+rVV10. Each value is one local removal from the lowest structure that a search found, with ligands from within 5 Å. What stays behind was only relaxed, so a value is an upper bound, and can jump by several eV between members with the atom that was within reach and how well its hole heals. All the methods share those structures, so their agreement doesn't make such a jump a trend in etching. None has been checked against a measurement. RPBE and rev-vdW-DF2 are single points on the r²SCAN+rVV10 structures and lattice, and of those only rev-vdW-DF2 has dispersion. The cell keeps the untreated lattice, so a modified layer can be strained. Energies have no zero-point, thermal or spin–orbit terms, and none is a barrier."], "members": [{"member": "5.9 per nm², or 1/2 for each (1×1) cell of the unreconstructed face", "note": "Bonds cut: 5 Au–Cl and 8 Au–Au. It had 1 of its 3 ligands, and took 2 from other atoms.", "r²SCAN+rVV10": 4.96, "RPBE": 2.08, "rev-vdW-DF2": 4.19}, {"member": "8.9 per nm², or 3/4 for each (1×1) cell of the unreconstructed face", "note": "Bonds cut: 1 Au–Cl. It had 3 of its 3 ligands already.", "r²SCAN+rVV10": 2.1, "RPBE": 0.24, "rev-vdW-DF2": 1.78}, {"member": "11.9 per nm², or 1 for each (1×1) cell of the unreconstructed face", "note": "Bonds cut: 2 Au–Cl. It had 3 of its 3 ligands already.", "r²SCAN+rVV10": 2.49, "RPBE": 0.64, "rev-vdW-DF2": 2.15}, {"member": "17.8 per nm², or 3/2 for each (1×1) cell of the unreconstructed face", "note": "Bonds cut: 1 Au–Au and 3 Au–Cl. It had 2 of its 3 ligands, and took 1 from other atoms.", "RPBE": 0.24, "rev-vdW-DF2": 1.8}]}, {"quantity": "the energy to take off AuCl₂(g), in eV"}]}